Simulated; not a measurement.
{"material": "HfSn on BAs(001)", "family": "metallic compounds on III–V and II–VI semiconductors", "design": {"semiconductor": "BAs", "face": "(001)", "contact": "HfSn"}, "name": "HfSn on BAs(001)", "semiconductor": "BAs", "semiconductor_face": "(001)", "contact": "HfSn", "contact_structure": "relaxed from COD 2310242", "contact_space_group": "P2_13", "spin": "none, so any magnetic order is left out", "terminating_element": null, "segregated_element": null, "method": "Periodic cells of alternating semiconductor and contact, each with two interfaces and its own orientation of the contact, which takes the strain. The learned potential PET-MAD chose each cell's endings and arrangement. Our DFT code then relaxed all but the semiconductor's middle in r²SCAN (PAW, 480 eV). A barrier joins r²SCAN's Fermi level to the bulk's HSE06 band edges through the electrostatic potential in that middle, with spin–orbit coupling in the valence edge. It and the interface energy are means of the cell's two interfaces. The interface energy is against the bulk semiconductor and the strained contact, whose strain energy is the learned potential's, at the chemical potentials given, which are in the middle of any range that is left free, and against the pure element for any added atoms. That with no reservoir has each cell at the potentials that favour it least, of those that the two crystals allow. A relaxation has settled once its forces are under 0.12 eV/Å and the next step promises under 0.03 eV, or once they are under 0.35 eV/Å and two steps have gained under 0.03 eV.", "check_against_measurements": {"summary": "This method failed its comparison with measurements on such contacts. Against 47 published barriers of cleanly laid contacts on III–V crystals, nearly all pure metals and two on an antimony-covered face, it was 0.30 eV off (root mean square), and 0.19 eV too low on average. The difference between two contacts on one crystal was 0.22 eV off, which is worse than the 0.17 eV of predicting none, though the difference between two semiconductors under one metal did beat that. These compounds, the ordered alloys and interface energies are unchecked. So these values are this method's, and aren't known to be a real contact's.", "properties": {}}, "notes": ["arsenic's chemical potential is against its layers as r²SCAN relaxed them, which lie much further apart than in grey arsenic", "every interface is clean and at 0 K; the search lets the outer 3 to 4 Å of each crystal mix, which for a reactive metal can take up most or all of the contact, as that may be only 11 Å thick", "the search is short and can miss the lowest arrangement, and the barriers have no image lowering or band bending", "the k-mesh is shifted to leave out the zone's centre, so states at a band's very edge aren't sampled; a negative barrier means that the Fermi level lies in the band, and its size is rough", "VASP supplied the band edges' small steps from the k-mesh to the true extrema, and the spin–orbit shift"], "caution": "Some of these results are doubtful; see the notes after them.", "electron_barrier_eV": 1.12, "hole_barrier_eV": 0.64, "hse06_band_gap_eV": 1.76, "interface_energy_J_per_m2": 0.78, "interface_energy_with_no_reservoir_J_per_m2": 1.03, "values_are": "means over the cells", "cells_without_a_result": 0, "barrier_standard_error_eV": 0.19, "barrier_standard_error_is": "from these cells' scatter", "chemical_potentials_against_the_elements_eV": {"B": -0.1, "As": -0.1, "Hf": -0.36, "Sn": -0.36}, "cells": [{"contact_face": "(100)", "contact_strains_percent": [-5.2, -5.2], "area_angstrom2": 57.3, "formula": "As53B45Hf25Sn23", "electron_barrier_eV": 1.31, "hole_barrier_eV": 0.45, "interface_energy_J_per_m2": 0.65, "rough_electron_barriers_at_the_semiconductors_upper_and_lower_faces_from_the_field_in_its_middle_eV": [1.11, 1.51], "k_mesh": [4, 4, 1], "largest_force_eV_per_angstrom": 0.097, "relaxation_settled": true, "thickest_mixed_layer_angstrom": 1.9, "contact_atoms": 48, "contact_atoms_over_3.6_angstrom_from_the_semiconductors": 30, "structure_from_the_learned_potential": {"lattice_angstrom": [[3.384, 6.769, 0.0], [-6.769, 3.384, 0.0], [-3.078, -1.034, 43.038]], "species": ["Sn", "Sn", "Hf", "Hf", "Hf", "Hf", "Sn", "Sn", "Sn", "Sn", "As", "Hf", "Hf", "Hf", "As", "As", "As", "As", "As", "B", "B", "B", "B", "B", "As", "As", "As", "As", "As", "B", "B", "B", "B", "B", "As", "As", "As", "As", "As", "B", "B", "B", "B", "B", "As", "As", "As", "As", "As", "B", "B", "B", "B", "B", "As", "As", "As", "As", "As", "B", "B", "B", "B", "B", "As", "As", "As", "As", "As", "B", "B", "B", "B", "B", "As", "As", "As", "As", "As", "B", "B", "B", "B", "B", "As", "As", "As", "As", "As", "B", "B", "B", "B", "B", "As", "As", "As", "As", "As", "B", "B", "B", "B", "B", "As", "As", "As", "As", "As", "Hf", "Sn", "Hf", "As", "Hf", "As", "Sn", "Sn", "Hf", "Hf", "Hf", "Sn", "Sn", "Hf", "Hf", "Sn", "Sn", "Sn", "Sn", "Hf", "Hf", "Hf", "Hf", "Sn", "Sn", "Sn", "Sn", "Hf", "Hf", "Hf", "Hf", "Sn", "Sn", "Sn", "Sn", "Hf", "Hf"], "cartesian_positions_angstrom": [[0.406, 3.467, -17.31], [-1.295, 8.62, -17.146], [-4.163, 4.785, -17.302], [0.898, 6.498, -16.882], [-3.863, 7.692, -15.911], [-2.146, 2.771, -15.721], [-1.736, 5.853, -15.599], [0.046, 0.512, -15.491], [0.156, 4.046, -14.473], [-4.184, 5.018, -14.27], [0.84, 7.514, -14.063], [-1.479, 8.783, -13.994], [2.274, 5.404, -13.233], [-0.049, 1.843, -12.541], [-5.171, 3.231, -11.485], [-1.694, 6.486, -11.482], [-1.702, 3.758, -11.406], [1.728, 3.498, -11.374], [1.717, 6.954, -11.206], [-3.419, 3.418, -10.243], [-3.35, 6.704, -10.184], [-0.057, 6.771, -10.18], [-0.001, 3.44, -10.178], [-3.355, 10.117, -10.105], [-0.028, 8.484, -9.022], [-3.422, 5.06, -8.97], [0.023, 1.715, -8.968], [-3.362, 8.41, -8.962], [0.021, 5.1, -8.946], [-1.702, 1.696, -7.811], [-1.702, 5.07, -7.786], [-1.685, 8.472, -7.772], [1.712, 5.068, -7.765], [-5.079, 5.097, -7.751], [1.698, 6.776, -6.593], [-1.694, 3.382, -6.59], [-1.687, 6.771, -6.586], [-5.083, 3.392, -6.576], [1.694, 3.392, -6.561], [0.004, 6.767, -5.39], [-3.384, 3.384, -5.386], [-3.377, 6.774, -5.378], [-6.772, 3.389, -5.381], [-0.007, 3.384, -5.38], [-3.383, 1.692, -4.191], [-3.381, 5.079, -4.188], [-3.384, 8.466, -4.186], [-0.002, 1.694, -4.186], [-0.0, 5.079, -4.189], [1.692, 5.077, -2.992], [-1.692, 1.692, -2.992], [-1.692, 5.077, -2.992], [-1.692, 8.461, -2.992], [-5.077, 5.077, -2.992], [1.692, 6.769, -1.795], [-1.692, 3.384, -1.795], [-1.692, 6.769, -1.795], [-5.077, 3.384, -1.795], [1.692, 3.384, -1.795], [-3.384, 6.769, -0.598], [-6.769, 3.384, -0.598], [0.0, 3.384, -0.598], [0.0, 6.769, -0.598], [-3.384, 3.384, -0.598], [-3.384, 8.461, 0.598], [0.0, 1.692, 0.598], [0.0, 5.077, 0.598], [-3.384, 1.692, 0.598], [-3.384, 5.077, 0.598], [-1.692, 5.077, 1.795], [-1.692, 8.461, 1.795], [-5.077, 5.077, 1.795], [1.692, 5.077, 1.795], [-1.692, 1.692, 1.795], [-1.692, 6.769, 2.992], [-5.077, 3.384, 2.992], [-5.077, 6.769, 2.992], [1.692, 6.769, 2.992], [-1.692, 3.384, 2.992], [-0.001, 3.382, 4.188], [0.002, 6.764, 4.185], [-3.386, 3.384, 4.189], [-3.385, 6.77, 4.188], [-3.387, 10.156, 4.188], [0.002, 5.073, 5.38], [-3.383, 1.686, 5.38], [-3.387, 5.079, 5.389], [-3.384, 8.466, 5.382], [-0.003, 1.69, 5.387], [-1.689, 8.458, 6.57], [-1.684, 5.071, 6.579], [1.694, 5.066, 6.577], [-5.087, 5.081, 6.588], [-1.699, 1.7, 6.583], [-1.724, 6.766, 7.754], [-5.038, 3.38, 7.758], [1.686, 6.762, 7.762], [-1.687, 3.384, 7.784], [1.674, 3.393, 7.79], [-3.34, 10.119, 8.94], [-0.052, 6.802, 8.966], [-3.407, 6.707, 8.981], [-3.355, 3.434, 9.004], [-0.015, 3.396, 9.012], [-3.428, 8.381, 10.104], [-3.28, 1.754, 10.145], [0.243, 1.662, 10.126], [-0.322, 5.122, 10.19], [-3.406, 5.088, 10.305], [1.728, 6.732, 11.085], [-1.684, 8.468, 12.149], [-5.145, 4.768, 12.472], [1.143, 4.237, 12.641], [-1.371, 5.463, 12.727], [-1.044, 1.568, 13.04], [-2.86, 3.313, 14.061], [-3.826, 6.537, 14.38], [2.463, 6.08, 14.303], [-0.081, 2.994, 15.07], [-1.627, 8.113, 15.232], [-0.154, 5.802, 15.538], [-5.28, 4.122, 15.643], [-2.977, 3.028, 17.026], [2.143, 4.702, 16.987], [-2.574, 5.99, 17.24], [-1.094, 0.861, 16.972], [-0.348, 3.767, 18.197], [-2.046, 8.888, 18.291], [-5.023, 5.102, 18.451], [0.015, 6.76, 18.526], [-0.584, 0.364, 19.903], [-2.236, 5.384, 20.088], [-2.74, 2.518, 19.896], [2.4, 4.197, 19.911], [0.316, 6.213, 21.442], [-4.783, 4.513, 21.375], [-0.174, 3.227, 21.282], [-1.88, 8.27, 21.404], [-2.737, 2.41, 22.751], [2.328, 4.128, 22.828], [-2.215, 5.432, 23.078], [-0.513, 0.329, 22.863], [-0.149, 3.264, 24.222], [-1.877, 8.392, 24.351], [-4.684, 4.612, 24.451], [0.32, 6.291, 24.545]]}, "structure_relaxed_in_r2scan": {"lattice_angstrom": [[3.384, 6.769, 0.0], [-6.769, 3.384, 0.0], [-3.034, -1.073, 43.138]], "species": ["Sn", "Sn", "Hf", "Hf", "Hf", "Hf", "Sn", "Sn", "Sn", "Sn", "As", "Hf", "Hf", "Hf", "As", "As", "As", "As", "As", "B", "B", "B", "B", "B", "As", "As", "As", "As", "As", "B", "B", "B", "B", "B", "As", "As", "As", "As", "As", "B", "B", "B", "B", "B", "As", "As", "As", "As", "As", "B", "B", "B", "B", "B", "As", "As", "As", "As", "As", "B", "B", "B", "B", "B", "As", "As", "As", "As", "As", "B", "B", "B", "B", "B", "As", "As", "As", "As", "As", "B", "B", "B", "B", "B", "As", "As", "As", "As", "As", "B", "B", "B", "B", "B", "As", "As", "As", "As", "As", "B", "B", "B", "B", "B", "As", "As", "As", "As", "As", "Hf", "Sn", "Hf", "As", "Hf", "As", "Sn", "Sn", "Hf", "Hf", "Hf", "Sn", "Sn", "Hf", "Hf", "Sn", "Sn", "Sn", "Sn", "Hf", "Hf", "Hf", "Hf", "Sn", "Sn", "Sn", "Sn", "Hf", "Hf", "Hf", "Hf", "Sn", "Sn", "Sn", "Sn", "Hf", "Hf"], "cartesian_positions_angstrom": [[0.417, 3.394, -17.429], [-1.312, 8.563, -17.175], [-4.141, 4.692, -17.39], [0.883, 6.371, -16.828], [-3.864, 7.552, -15.908], [-2.138, 2.612, -15.829], [-1.751, 5.724, -15.637], [0.055, 0.364, -15.533], [0.116, 3.906, -14.58], [-4.171, 4.855, -14.359], [0.781, 7.436, -14.146], [-1.603, 8.647, -13.804], [2.142, 5.305, -13.243], [-0.1, 1.796, -12.625], [-5.164, 3.293, -11.427], [-1.689, 6.604, -11.485], [-1.685, 3.705, -11.405], [1.686, 3.452, -11.346], [1.736, 6.941, -11.219], [-3.396, 3.438, -10.238], [-3.351, 6.74, -10.203], [-0.053, 6.8, -10.19], [-0.018, 3.44, -10.152], [-3.359, 10.155, -10.076], [-0.014, 8.505, -9.012], [-3.404, 5.088, -8.975], [0.015, 1.731, -8.929], [-3.369, 8.433, -8.956], [0.016, 5.123, -8.954], [-1.7, 1.711, -7.783], [-1.697, 5.089, -7.782], [-1.683, 8.478, -7.774], [1.703, 5.086, -7.762], [-5.07, 5.109, -7.747], [1.696, 6.786, -6.581], [-1.694, 3.399, -6.581], [-1.686, 6.782, -6.58], [-5.079, 3.4, -6.575], [1.698, 3.404, -6.558], [0.004, 6.772, -5.384], [-3.385, 3.393, -5.382], [-3.378, 6.784, -5.375], [-6.769, 3.397, -5.379], [-0.002, 3.392, -5.376], [-3.384, 1.696, -4.189], [-3.383, 5.083, -4.187], [-3.383, 8.471, -4.185], [-0.0, 1.699, -4.184], [-0.001, 5.083, -4.185], [1.692, 5.077, -2.992], [-1.692, 1.692, -2.992], [-1.692, 5.077, -2.992], [-1.692, 8.461, -2.992], [-5.077, 5.077, -2.992], [1.692, 6.769, -1.795], [-1.692, 3.384, -1.795], [-1.692, 6.769, -1.795], [-5.077, 3.384, -1.795], [1.692, 3.384, -1.795], [-3.384, 6.769, -0.598], [-6.769, 3.384, -0.598], [0.0, 3.384, -0.598], [0.0, 6.769, -0.598], [-3.384, 3.384, -0.598], [-3.384, 8.461, 0.598], [0.0, 1.692, 0.598], [0.0, 5.077, 0.598], [-3.384, 1.692, 0.598], [-3.384, 5.077, 0.598], [-1.692, 5.077, 1.795], [-1.692, 8.461, 1.795], [-5.077, 5.077, 1.795], [1.692, 5.077, 1.795], [-1.692, 1.692, 1.795], [-1.692, 6.769, 2.992], [-5.077, 3.384, 2.992], [-5.077, 6.769, 2.992], [1.692, 6.769, 2.992], [-1.692, 3.384, 2.992], [0.0, 3.383, 4.186], [0.003, 6.764, 4.181], [-3.386, 3.386, 4.187], [-3.382, 6.771, 4.185], [-3.386, 10.157, 4.182], [0.002, 5.074, 5.378], [-3.381, 1.685, 5.37], [-3.382, 5.081, 5.382], [-3.382, 8.468, 5.372], [0.001, 1.691, 5.381], [-1.686, 8.462, 6.557], [-1.685, 5.073, 6.576], [1.698, 5.071, 6.568], [-5.078, 5.083, 6.58], [-1.695, 1.689, 6.574], [-1.721, 6.772, 7.75], [-5.029, 3.384, 7.749], [1.693, 6.757, 7.754], [-1.682, 3.377, 7.777], [1.678, 3.396, 7.788], [-3.328, 10.135, 8.93], [-0.043, 6.795, 8.954], [-3.401, 6.724, 8.979], [-3.353, 3.424, 8.998], [-0.014, 3.386, 9.018], [-3.419, 8.419, 10.102], [-3.265, 1.733, 10.149], [0.216, 1.659, 10.14], [-0.318, 5.114, 10.178], [-3.386, 5.086, 10.276], [1.661, 6.694, 11.213], [-1.733, 8.448, 12.188], [-5.14, 4.739, 12.488], [1.115, 4.244, 12.686], [-1.368, 5.468, 12.766], [-1.023, 1.478, 13.122], [-2.882, 3.256, 14.018], [-3.839, 6.53, 14.38], [2.382, 6.002, 14.379], [-0.119, 3.045, 15.067], [-1.698, 8.164, 15.277], [-0.24, 5.821, 15.623], [-5.332, 4.163, 15.654], [-2.99, 3.068, 17.019], [2.127, 4.709, 17.096], [-2.625, 6.025, 17.323], [-1.149, 0.875, 17.017], [-0.375, 3.813, 18.242], [-2.024, 8.974, 18.338], [-5.072, 5.161, 18.47], [-0.036, 6.808, 18.557], [-0.563, 0.306, 19.952], [-2.228, 5.341, 20.163], [-2.673, 2.492, 19.886], [2.442, 4.156, 19.98], [0.324, 6.178, 21.48], [-4.775, 4.459, 21.386], [-0.147, 3.201, 21.368], [-1.862, 8.248, 21.492], [-2.73, 2.441, 22.748], [2.318, 4.158, 22.876], [-2.219, 5.462, 23.166], [-0.524, 0.355, 22.901], [-0.12, 3.259, 24.313], [-1.828, 8.413, 24.378], [-4.648, 4.62, 24.501], [0.33, 6.276, 24.579]]}}, {"contact_face": "(100)", "contact_strains_percent": [-5.2, -5.2], "area_angstrom2": 57.3, "formula": "As50B45Hf24Sn20", "electron_barrier_eV": 0.93, "hole_barrier_eV": 0.83, "interface_energy_J_per_m2": 0.91, "rough_electron_barriers_at_the_semiconductors_upper_and_lower_faces_from_the_field_in_its_middle_eV": [1.02, 0.85], "k_mesh": [4, 4, 1], "largest_force_eV_per_angstrom": 0.055, "relaxation_settled": true, "thickest_mixed_layer_angstrom": 0.0, "contact_atoms": 44, "contact_atoms_over_3.6_angstrom_from_the_semiconductors": 31, "structure_from_the_learned_potential": {"lattice_angstrom": [[3.384, 6.769, 0.0], [-6.769, 3.384, 0.0], [0.164, 2.665, 39.843]], "species": ["Sn", "Sn", "Hf", "Hf", "Sn", "Sn", "Hf", "Hf", "Hf", "Hf", "As", "As", "As", "As", "As", "B", "B", "B", "B", "B", "As", "As", "As", "As", "As", "B", "B", "B", "B", "B", "As", "As", "As", "As", "As", "B", "B", "B", "B", "B", "As", "As", "As", "As", "As", "B", "B", "B", "B", "B", "As", "As", "As", "As", "As", "B", "B", "B", "B", "B", "As", "As", "As", "As", "As", "B", "B", "B", "B", "B", "As", "As", "As", "As", "As", "B", "B", "B", "B", "B", "As", "As", "As", "As", "As", "B", "B", "B", "B", "B", "As", "As", "As", "As", "As", "B", "B", "B", "B", "B", "As", "As", "As", "As", "As", "Hf", "Hf", "Hf", "Sn", "Sn", "Hf", "Sn", "Sn", "Hf", "Hf", "Sn", "Hf", "Sn", "Hf", "Sn", "Sn", "Hf", "Hf", "Hf", "Hf", "Sn", "Sn", "Sn", "Sn", "Hf", "Hf", "Hf", "Hf", "Sn", "Sn", "Sn", "Sn", "Hf", "Hf"], "cartesian_positions_angstrom": [[-0.789, 8.469, -15.005], [0.797, 3.612, -15.252], [-3.612, 8.632, -15.433], [-1.992, 3.518, -14.527], [-1.332, 0.648, -14.042], [-2.764, 6.183, -14.141], [-5.184, 4.411, -13.73], [0.13, 5.28, -12.956], [-3.379, 1.791, -12.178], [-3.328, 8.514, -12.308], [1.598, 3.229, -11.659], [-1.557, 3.489, -11.576], [-1.616, 6.638, -11.353], [-5.113, 3.568, -11.277], [1.645, 6.786, -11.205], [-3.428, 6.76, -10.284], [0.033, 3.368, -10.248], [-3.325, 3.433, -10.226], [-0.007, -0.016, -10.074], [-0.023, 6.777, -10.014], [-3.381, 5.098, -9.007], [-3.394, 8.418, -8.963], [-0.014, 1.72, -8.958], [0.003, 5.028, -8.946], [-3.366, 1.75, -8.925], [-5.076, 5.084, -7.795], [-1.697, 5.074, -7.78], [-1.696, 8.472, -7.771], [1.685, 5.057, -7.761], [-1.676, 1.714, -7.75], [-1.681, 6.769, -6.584], [-5.086, 3.397, -6.584], [1.696, 6.769, -6.581], [-5.069, 6.76, -6.572], [-1.702, 3.397, -6.564], [0.005, 6.768, -5.383], [-3.395, 3.386, -5.378], [-3.376, 6.767, -5.383], [-6.772, 3.388, -5.383], [0.001, 3.388, -5.378], [-3.386, 1.693, -4.188], [-3.384, 5.079, -4.185], [-3.382, 8.462, -4.189], [-0.002, 1.693, -4.187], [0.003, 5.079, -4.186], [1.692, 5.077, -2.992], [-1.692, 1.692, -2.992], [-1.692, 5.077, -2.992], [-1.692, 8.461, -2.992], [-5.077, 5.077, -2.992], [1.692, 6.769, -1.795], [-1.692, 3.384, -1.795], [-1.692, 6.769, -1.795], [-5.077, 3.384, -1.795], [1.692, 3.384, -1.795], [-3.384, 6.769, -0.598], [-6.769, 3.384, -0.598], [0.0, 3.384, -0.598], [0.0, 6.769, -0.598], [-3.384, 3.384, -0.598], [-3.384, 8.461, 0.598], [0.0, 1.692, 0.598], [0.0, 5.077, 0.598], [-3.384, 1.692, 0.598], [-3.384, 5.077, 0.598], [-1.692, 5.077, 1.795], [-1.692, 8.461, 1.795], [-5.077, 5.077, 1.795], [1.692, 5.077, 1.795], [-1.692, 1.692, 1.795], [-1.692, 6.769, 2.992], [-5.077, 3.384, 2.992], [-5.077, 6.769, 2.992], [1.692, 6.769, 2.992], [-1.692, 3.384, 2.992], [0.001, 3.378, 4.184], [-0.002, 6.768, 4.187], [-3.382, 3.385, 4.185], [-3.384, 6.768, 4.191], [-3.39, 10.152, 4.188], [-0.005, 5.066, 5.371], [-3.372, 1.7, 5.381], [-3.389, 5.072, 5.39], [-3.384, 8.463, 5.384], [-0.003, 1.691, 5.387], [-1.676, 8.475, 6.563], [1.673, 5.084, 6.57], [-1.69, 5.061, 6.578], [-5.09, 5.076, 6.585], [-1.683, 1.675, 6.6], [-1.651, 6.77, 7.703], [1.67, 3.402, 7.748], [-5.092, 3.393, 7.785], [1.711, 6.752, 7.787], [-1.72, 3.366, 7.808], [-3.343, 6.828, 8.832], [0.014, 6.807, 8.937], [-3.372, 10.093, 9.005], [-3.45, 3.359, 9.041], [-0.021, 3.363, 9.044], [-3.416, 5.221, 10.096], [-3.241, 8.378, 10.185], [-0.06, 1.603, 10.23], [0.007, 5.182, 10.234], [-0.178, 8.376, 10.272], [-1.791, 3.395, 11.16], [1.675, 3.438, 11.317], [-1.79, 6.648, 12.021], [1.28, 6.114, 12.82], [-3.83, 4.489, 12.978], [-0.063, 1.432, 12.897], [-0.732, 4.138, 13.904], [-2.386, 8.99, 13.964], [-2.842, 1.874, 14.174], [-4.519, 6.934, 14.364], [-1.572, 6.523, 15.558], [1.459, 6.107, 15.814], [0.146, 1.528, 15.756], [-3.675, 4.377, 15.92], [-4.54, 6.929, 17.286], [-2.823, 1.838, 17.142], [-2.413, 9.078, 17.076], [-0.734, 4.057, 17.093], [-1.646, 6.529, 18.6], [0.006, 1.45, 18.623], [-3.726, 4.382, 18.878], [1.32, 6.007, 18.798], [-0.722, 3.946, 20.084], [-2.41, 9.033, 19.981], [-4.467, 6.9, 20.324], [-2.869, 1.781, 20.109], [-3.17, 4.545, 21.826], [1.933, 6.223, 21.695], [0.59, 1.539, 21.605], [-1.058, 6.553, 21.894], [-3.996, 7.133, 23.255], [-2.334, 2.103, 22.984], [-1.863, 9.175, 22.838], [-0.123, 4.087, 23.039]]}, "structure_relaxed_in_r2scan": {"lattice_angstrom": [[3.384, 6.769, 0.0], [-6.769, 3.384, 0.0], [-0.048, 2.377, 40.151]], "species": ["Sn", "Sn", "Hf", "Hf", "Sn", "Sn", "Hf", "Hf", "Hf", "Hf", "As", "As", "As", "As", "As", "B", "B", "B", "B", "B", "As", "As", "As", "As", "As", "B", "B", "B", "B", "B", "As", "As", "As", "As", "As", "B", "B", "B", "B", "B", "As", "As", "As", "As", "As", "B", "B", "B", "B", "B", "As", "As", "As", "As", "As", "B", "B", "B", "B", "B", "As", "As", "As", "As", "As", "B", "B", "B", "B", "B", "As", "As", "As", "As", "As", "B", "B", "B", "B", "B", "As", "As", "As", "As", "As", "B", "B", "B", "B", "B", "As", "As", "As", "As", "As", "B", "B", "B", "B", "B", "As", "As", "As", "As", "As", "Hf", "Hf", "Hf", "Sn", "Sn", "Hf", "Sn", "Sn", "Hf", "Hf", "Sn", "Hf", "Sn", "Hf", "Sn", "Sn", "Hf", "Hf", "Hf", "Hf", "Sn", "Sn", "Sn", "Sn", "Hf", "Hf", "Hf", "Hf", "Sn", "Sn", "Sn", "Sn", "Hf", "Hf"], "cartesian_positions_angstrom": [[-0.802, 8.808, -15.399], [0.63, 3.801, -15.511], [-3.638, 8.466, -15.464], [-1.947, 3.461, -14.376], [-1.092, 0.668, -14.147], [-2.3, 6.266, -14.215], [-5.025, 4.836, -13.744], [0.312, 5.21, -13.011], [-3.491, 1.684, -12.531], [-3.391, 8.458, -12.38], [1.622, 3.226, -11.539], [-1.656, 3.498, -11.57], [-1.601, 6.603, -11.286], [-5.084, 3.536, -11.424], [1.616, 6.857, -11.246], [-3.42, 6.749, -10.234], [-0.026, 3.35, -10.253], [-3.361, 3.39, -10.243], [-0.002, -0.015, -10.158], [-0.011, 6.768, -9.986], [-3.397, 5.064, -9.004], [-3.388, 8.437, -8.971], [-0.012, 1.696, -8.984], [-0.003, 5.013, -8.944], [-3.38, 1.732, -8.921], [-5.084, 5.07, -7.792], [-1.705, 5.054, -7.779], [-1.7, 8.47, -7.759], [1.69, 5.047, -7.763], [-1.686, 1.702, -7.756], [-1.692, 6.76, -6.585], [-5.092, 3.387, -6.573], [1.69, 6.76, -6.582], [-5.072, 6.753, -6.571], [-1.697, 3.381, -6.561], [-0.002, 6.761, -5.386], [-3.393, 3.378, -5.377], [-3.381, 6.76, -5.381], [-6.778, 3.385, -5.378], [0.001, 3.384, -5.376], [-3.388, 1.686, -4.187], [-3.384, 5.072, -4.184], [-3.384, 8.458, -4.188], [-0.004, 1.691, -4.183], [0.002, 5.075, -4.184], [1.692, 5.077, -2.992], [-1.692, 1.692, -2.992], [-1.692, 5.077, -2.992], [-1.692, 8.461, -2.992], [-5.077, 5.077, -2.992], [1.692, 6.769, -1.795], [-1.692, 3.384, -1.795], [-1.692, 6.769, -1.795], [-5.077, 3.384, -1.795], [1.692, 3.384, -1.795], [-3.384, 6.769, -0.598], [-6.769, 3.384, -0.598], [0.0, 3.384, -0.598], [0.0, 6.769, -0.598], [-3.384, 3.384, -0.598], [-3.384, 8.461, 0.598], [0.0, 1.692, 0.598], [0.0, 5.077, 0.598], [-3.384, 1.692, 0.598], [-3.384, 5.077, 0.598], [-1.692, 5.077, 1.795], [-1.692, 8.461, 1.795], [-5.077, 5.077, 1.795], [1.692, 5.077, 1.795], [-1.692, 1.692, 1.795], [-1.692, 6.769, 2.992], [-5.077, 3.384, 2.992], [-5.077, 6.769, 2.992], [1.692, 6.769, 2.992], [-1.692, 3.384, 2.992], [0.0, 3.381, 4.181], [-0.005, 6.77, 4.183], [-3.381, 3.386, 4.18], [-3.384, 6.769, 4.188], [-3.389, 10.152, 4.184], [-0.003, 5.072, 5.369], [-3.38, 1.697, 5.374], [-3.391, 5.071, 5.379], [-3.387, 8.464, 5.382], [-0.01, 1.689, 5.379], [-1.679, 8.477, 6.564], [1.678, 5.084, 6.57], [-1.692, 5.061, 6.562], [-5.092, 5.078, 6.567], [-1.697, 1.678, 6.589], [-1.659, 6.77, 7.706], [1.67, 3.391, 7.735], [-5.106, 3.402, 7.787], [1.704, 6.755, 7.804], [-1.728, 3.366, 7.782], [-3.348, 6.822, 8.836], [-0.003, 6.783, 8.959], [-3.376, 10.124, 9.038], [-3.453, 3.381, 9.009], [-0.033, 3.361, 8.999], [-3.424, 5.221, 10.094], [-3.244, 8.385, 10.19], [-0.058, 1.649, 10.274], [0.034, 5.105, 10.199], [-0.156, 8.412, 10.232], [-1.841, 3.438, 11.306], [1.701, 3.461, 11.423], [-1.727, 6.676, 11.982], [1.317, 6.291, 12.885], [-3.814, 4.559, 13.15], [-0.038, 1.575, 13.018], [-0.666, 4.299, 13.916], [-2.38, 9.048, 14.044], [-2.77, 2.015, 14.42], [-4.499, 7.017, 14.495], [-1.429, 6.643, 15.595], [1.556, 6.223, 15.944], [0.283, 1.562, 15.852], [-3.538, 4.523, 16.093], [-4.447, 7.062, 17.436], [-2.714, 1.937, 17.354], [-2.263, 9.169, 17.159], [-0.598, 4.116, 17.056], [-1.736, 6.482, 18.571], [-0.051, 1.414, 18.74], [-3.848, 4.382, 19.069], [1.232, 6.009, 18.979], [-0.766, 3.855, 20.073], [-2.484, 8.945, 20.052], [-4.514, 6.863, 20.54], [-2.918, 1.782, 20.275], [-3.066, 4.528, 21.943], [1.97, 6.204, 21.902], [0.701, 1.432, 21.832], [-1.011, 6.424, 21.578], [-3.983, 7.148, 23.538], [-2.357, 2.088, 23.185], [-1.837, 8.991, 22.895], [-0.138, 3.96, 23.065]]}}], "notes_on_the_results": {"notes": ["in cells 1 and 2 the two interfaces together are rich in the semiconductor's anions, as the search could choose among a face's endings and add atoms; a real contact with fewer to draw on could have another barrier", "in 1 of its 2 cells the two crystals have mixed, so the interface isn't abrupt: the barrier there is that of the mixed layer found, and not of the contact's own crystal and face, and the interface energy includes the heat of that reaction, as far as this thin cell and short search let it go", "the search could add or remove atoms at the chemical potentials given, as if from a reservoir, and the interface energy includes what that gained; had the two crystals been their only source, with pure elements left over, the same cells would give 1.03 J/m², or less if those elements reacted in turn"]}, "run_times": ["structure search with the learned potential PET-MAD, 2 runs (139 to 146 atoms): 687 to 1,110 s each on 16 vCPUs (AMD EPYC).", "r²SCAN relaxation in our DFT code, 2 runs (139 to 146 atoms): 210 to 268 s each on 16 vCPUs (AMD EPYC, Intel Xeon).", "r²SCAN single point in our DFT code (146 atoms): 984 s on 16 vCPUs (AMD EPYC).", "r²SCAN single point in our DFT code (139 atoms): 313 s on 16 vCPUs (Intel Xeon)."]}